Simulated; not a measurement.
{"material": "amorphous Ho₀.₆Ta₀.₄O₁.₉ on GaN", "family": "amorphous insulators on GaN and silicon carbide", "design": {"channel": "GaN", "host": "Ho", "guest": "Ta", "share": 0.4, "nitrogen": 0}, "what": "one periodic stack of amorphous Ho₀.₆Ta₀.₄O₁.₉ and GaN(0001), with two interfaces", "formula": "Ga120Ho22Ta14H18N120O77", "method": "Quenched from the melt with the learned potential PET-MAD, and partly relaxed in r²SCAN (our DFT code) with the channel's inner planes held. The barriers use this stack's line-up, HSE06 edges for the channel, and dielectric-dependent PBE0 edges for the vibrating glass. The channel is two mirrored halves, whose backs are capped with hydrogen and face each other across a gap.", "check_against_measurements": {"summary": "Barriers for holes were compared with 18 photoemission values from three groups, mostly of simple oxides on GaN. A change of insulator within one group's values was 0.63 eV off, against 1.03 eV for predicting no change, but among the metal oxides alone it was hardly better than predicting no change. Barriers for electrons failed the same check (1.6 eV off, no better than no change), and oxynitrides, the interface's own dipole and the other properties are unchecked.", "properties": {"barrier for holes": {"bar": "missed, with an error in a change of 0.63 eV, where 0.5 was allowed and predicting no change gives 1.03", "least_change_taken_as_resolved": "0.65 eV"}}, "failed": {"barrier for electrons": "an error in a change of 1.63 eV, against a bar of 0.50 and 1.60 for predicting no change"}}, "known_limit": "Against 12 measured cases on GaN and SiC, ten of this method's conduction edges were within about 0.8 eV, as often high as low. MgO's was about 3 eV too low, and that of an oxide of Al and Ti 1.5 eV too high. So a change in the barrier for electrons between insulators was no better than predicting none. Where our DFT code holds a lanthanide's 4f shell in the core, it uses pslibrary's PAW files with an added f projector. That projector was set by agreement with VASP, so a repeat in VASP isn't wholly independent.", "caveats": ["The learned potential treated Ho as Y. DFT has Ho with its 4f shell in the core, so the edges leave out any 4f levels.", "By our own rule, a cell is partly crystallised if its cations' strongest Bragg peak is over half a perfect crystal's. Glassy ones have 0.15 to 0.4 of it, and some lie between.", "The hybrid's gaps of these glasses can miss those of real films by about 2 eV either way. Silica's is 9.9 eV against a measured 8.9 (Afanas'ev and Stesmans, 2000), and MgO's barriers on GaN are 2.3 eV for holes and 0.1 for electrons, against a measured 1.2 and 2.8 (Supardan and colleagues, 2019)."], "quench_ps": 13.8, "partly_crystallised": false, "strongest_bragg_peak_of_the_cations": 0.248, "barriers_ev": {"electrons": 1.521, "holes": 1.287}, "r2scan_gap_at_one_k_point_ev": 2.378, "largest_force_left_ev_angstrom": 0.345, "structure_from_learned_potential": {"lattice_angstrom": [[9.567, 5.524, 0.0], [-9.567, 5.524, 0.0], [0.0, 0.0, 45.864]], "sites_fractional": [["Ga", 0.9883, 0.4979, 0.6148], ["Ga", 0.1637, 0.8336, 0.6139], ["Ga", 0.0028, 0.0062, 0.6107], ["Ga", 0.1684, 0.3386, 0.6134], ["Ga", 0.3253, 0.6668, 0.612], ["Ga", 0.3287, 0.1677, 0.6117], ["Ga", 0.5045, 0.5026, 0.6125], ["Ga", 0.6647, 0.8337, 0.6036], ["Ga", 0.4983, 0.0055, 0.6126], ["Ga", 0.6624, 0.3305, 0.6094], ["Ga", 0.835, 0.6766, 0.6106], ["Ga", 0.8242, 0.1616, 0.6145], ["N", 0.158, 0.6643, 0.5985], ["N", 0.3297, 0.9995, 0.5984], ["N", 0.1674, 0.1737, 0.5973], ["N", 0.3355, 0.5039, 0.5986], ["N", 0.4965, 0.8356, 0.5988], ["N", 0.4962, 0.3334, 0.5973], ["N", 0.6655, 0.6683, 0.596], ["N", 0.8324, 0.0016, 0.5973], ["N", 0.666, 0.1656, 0.597], ["N", 0.8275, 0.5031, 0.5979], ["N", 0.0029, 0.8397, 0.5972], ["N", 0.9944, 0.3315, 0.6004], ["Ga", 0.1644, 0.6661, 0.5559], ["Ga", 0.3322, 0.9997, 0.5557], ["Ga", 0.1677, 0.1685, 0.5551], ["Ga", 0.3335, 0.5, 0.5559], ["Ga", 0.4972, 0.8335, 0.5547], ["Ga", 0.499, 0.3331, 0.555], ["Ga", 0.6664, 0.6648, 0.5538], ["Ga", 0.8354, 0.0025, 0.5544], ["Ga", 0.6671, 0.1663, 0.555], ["Ga", 0.8335, 0.5004, 0.5553], ["Ga", 0.0013, 0.8342, 0.5551], ["Ga", 0.9994, 0.3335, 0.5567], ["N", 0.0, 0.5, 0.5412], ["N", 0.1667, 0.8333, 0.5412], ["N", 0.0, 0.0, 0.5412], ["N", 0.1667, 0.3333, 0.5412], ["N", 0.3333, 0.6667, 0.5412], ["N", 0.3333, 0.1667, 0.5412], ["N", 0.5, 0.5, 0.5412], ["N", 0.6667, 0.8333, 0.5412], ["N", 0.5, 0.0, 0.5412], ["N", 0.6667, 0.3333, 0.5412], ["N", 0.8333, 0.6667, 0.5412], ["N", 0.8333, 0.1667, 0.5412], ["Ga", 0.0, 0.5, 0.4985], ["Ga", 0.1667, 0.8333, 0.4985], ["Ga", 0.0, 0.0, 0.4985], ["Ga", 0.1667, 0.3333, 0.4985], ["Ga", 0.3333, 0.6667, 0.4985], ["Ga", 0.3333, 0.1667, 0.4985], ["Ga", 0.5, 0.5, 0.4985], ["Ga", 0.6667, 0.8333, 0.4985], ["Ga", 0.5, 0.0, 0.4985], ["Ga", 0.6667, 0.3333, 0.4985], ["Ga", 0.8333, 0.6667, 0.4985], ["Ga", 0.8333, 0.1667, 0.4985], ["N", 0.1667, 0.6667, 0.4845], ["N", 0.3333, 1.0, 0.4845], ["N", 0.1667, 0.1667, 0.4845], ["N", 0.3333, 0.5, 0.4845], ["N", 0.5, 0.8333, 0.4845], ["N", 0.5, 0.3333, 0.4845], ["N", 0.6667, 0.6667, 0.4845], ["N", 0.8333, 1.0, 0.4845], ["N", 0.6667, 0.1667, 0.4845], ["N", 0.8333, 0.5, 0.4845], ["N", 0.0, 0.8333, 0.4845], ["N", 1.0, 0.3333, 0.4845], ["Ga", 0.1667, 0.6667, 0.4419], ["Ga", 0.3333, 1.0, 0.4419], ["Ga", 0.1667, 0.1667, 0.4419], ["Ga", 0.3333, 0.5, 0.4419], ["Ga", 0.5, 0.8333, 0.4419], ["Ga", 0.5, 0.3333, 0.4419], ["Ga", 0.6667, 0.6667, 0.4419], ["Ga", 0.8333, 1.0, 0.4419], ["Ga", 0.6667, 0.1667, 0.4419], ["Ga", 0.8333, 0.5, 0.4419], ["Ga", 0.0, 0.8333, 0.4419], ["Ga", 1.0, 0.3333, 0.4419], ["N", 0.0, 0.5, 0.4279], ["N", 0.1667, 0.8333, 0.4279], ["N", 0.0, 0.0, 0.4279], ["N", 0.1667, 0.3333, 0.4279], ["N", 0.3333, 0.6667, 0.4279], ["N", 0.3333, 0.1667, 0.4279], ["N", 0.5, 0.5, 0.4279], ["N", 0.6667, 0.8333, 0.4279], ["N", 0.5, 0.0, 0.4279], ["N", 0.6667, 0.3333, 0.4279], ["N", 0.8333, 0.6667, 0.4279], ["N", 0.8333, 0.1667, 0.4279], ["Ga", 0.0, 0.5, 0.3852], ["Ga", 0.1667, 0.8333, 0.3852], ["Ga", 0.0, 0.0, 0.3852], ["Ga", 0.1667, 0.3333, 0.3852], ["Ga", 0.3333, 0.6667, 0.3852], ["Ga", 0.3333, 0.1667, 0.3852], ["Ga", 0.5, 0.5, 0.3852], ["Ga", 0.6667, 0.8333, 0.3852], ["Ga", 0.5, 0.0, 0.3852], ["Ga", 0.6667, 0.3333, 0.3852], ["Ga", 0.8333, 0.6667, 0.3852], ["Ga", 0.8333, 0.1667, 0.3852], ["N", 0.1667, 0.6667, 0.3713], ["N", 0.3333, 1.0, 0.3713], ["N", 0.1667, 0.1667, 0.3713], ["N", 0.3333, 0.5, 0.3713], ["N", 0.5, 0.8333, 0.3713], ["N", 0.5, 0.3333, 0.3713], ["N", 0.6667, 0.6667, 0.3713], ["N", 0.8333, 1.0, 0.3713], ["N", 0.6667, 0.1667, 0.3713], ["N", 0.8333, 0.5, 0.3713], ["N", 0.0, 0.8333, 0.3713], ["N", 1.0, 0.3333, 0.3713], ["H", 0.3333, 1.0, 0.3491], ["H", 0.1667, 0.1667, 0.3491], ["H", 0.3333, 0.5, 0.3491], ["H", 0.5, 0.8333, 0.3491], ["H", 0.6667, 0.6667, 0.3491], ["H", 0.6667, 0.1667, 0.3491], ["H", 0.8333, 0.5, 0.3491], ["H", 0.0, 0.8333, 0.3491], ["H", 1.0, 0.3333, 0.3491], ["Ga", 0.0005, 0.4993, 0.0013], ["Ga", 0.1738, 0.8347, 0.0024], ["Ga", 0.0048, 0.9996, 0.9996], ["Ga", 0.1693, 0.3354, 0.0003], ["Ga", 0.338, 0.6684, 0.9978], ["Ga", 0.3359, 0.1691, 0.0], ["Ga", 0.5083, 0.5069, 0.0017], ["Ga", 0.6732, 0.8373, 0.9981], ["Ga", 0.5085, 0.0007, 0.0005], ["Ga", 0.6675, 0.3319, 0.0002], ["Ga", 0.838, 0.6674, 0.0019], ["Ga", 0.8397, 0.1701, 0.9989], ["N", 0.1717, 0.6663, 0.014], ["N", 0.3407, 0.0041, 0.0138], ["N", 0.1686, 0.1671, 0.0137], ["N", 0.3388, 0.5037, 0.0137], ["N", 0.5045, 0.8316, 0.0133], ["N", 0.5022, 0.3363, 0.0142], ["N", 0.674, 0.6729, 0.0142], ["N", 0.8377, 0.0001, 0.0133], ["N", 0.6727, 0.1682, 0.0143], ["N", 0.8332, 0.4997, 0.0146], ["N", 0.0046, 0.8338, 0.0147], ["N", 0.0042, 0.3349, 0.0148], ["Ga", 0.1677, 0.666, 0.0565], ["Ga", 0.335, 0.0012, 0.0566], ["Ga", 0.1667, 0.1667, 0.0563], ["Ga", 0.3338, 0.5009, 0.0563], ["Ga", 0.5006, 0.8325, 0.056], ["Ga", 0.5004, 0.3337, 0.0566], ["Ga", 0.6677, 0.6683, 0.0568], ["Ga", 0.8336, 1.0, 0.0559], ["Ga", 0.668, 0.1669, 0.0565], ["Ga", 0.8331, 0.4995, 0.0569], ["Ga", 0.0005, 0.8339, 0.057], ["Ga", 0.0002, 0.3328, 0.0567], ["N", 0.0, 0.5, 0.0706], ["N", 0.1667, 0.8333, 0.0706], ["N", 0.0, 0.0, 0.0706], ["N", 0.1667, 0.3333, 0.0706], ["N", 0.3333, 0.6667, 0.0706], ["N", 0.3333, 0.1667, 0.0706], ["N", 0.5, 0.5, 0.0706], ["N", 0.6667, 0.8333, 0.0706], ["N", 0.5, 0.0, 0.0706], ["N", 0.6667, 0.3333, 0.0706], ["N", 0.8333, 0.6667, 0.0706], ["N", 0.8333, 0.1667, 0.0706], ["Ga", 0.0, 0.5, 0.1133], ["Ga", 0.1667, 0.8333, 0.1133], ["Ga", 0.0, 0.0, 0.1133], ["Ga", 0.1667, 0.3333, 0.1133], ["Ga", 0.3333, 0.6667, 0.1133], ["Ga", 0.3333, 0.1667, 0.1133], ["Ga", 0.5, 0.5, 0.1133], ["Ga", 0.6667, 0.8333, 0.1133], ["Ga", 0.5, 0.0, 0.1133], ["Ga", 0.6667, 0.3333, 0.1133], ["Ga", 0.8333, 0.6667, 0.1133], ["Ga", 0.8333, 0.1667, 0.1133], ["N", 0.1667, 0.6667, 0.1272], ["N", 0.3333, 1.0, 0.1272], ["N", 0.1667, 0.1667, 0.1272], ["N", 0.3333, 0.5, 0.1272], ["N", 0.5, 0.8333, 0.1272], ["N", 0.5, 0.3333, 0.1272], ["N", 0.6667, 0.6667, 0.1272], ["N", 0.8333, 1.0, 0.1272], ["N", 0.6667, 0.1667, 0.1272], ["N", 0.8333, 0.5, 0.1272], ["N", 0.0, 0.8333, 0.1272], ["N", 1.0, 0.3333, 0.1272], ["Ga", 0.1667, 0.6667, 0.1699], ["Ga", 0.3333, 1.0, 0.1699], ["Ga", 0.1667, 0.1667, 0.1699], ["Ga", 0.3333, 0.5, 0.1699], ["Ga", 0.5, 0.8333, 0.1699], ["Ga", 0.5, 0.3333, 0.1699], ["Ga", 0.6667, 0.6667, 0.1699], ["Ga", 0.8333, 1.0, 0.1699], ["Ga", 0.6667, 0.1667, 0.1699], ["Ga", 0.8333, 0.5, 0.1699], ["Ga", 0.0, 0.8333, 0.1699], ["Ga", 1.0, 0.3333, 0.1699], ["N", 0.0, 0.5, 0.1838], ["N", 0.1667, 0.8333, 0.1838], ["N", 0.0, 0.0, 0.1838], ["N", 0.1667, 0.3333, 0.1838], ["N", 0.3333, 0.6667, 0.1838], ["N", 0.3333, 0.1667, 0.1838], ["N", 0.5, 0.5, 0.1838], ["N", 0.6667, 0.8333, 0.1838], ["N", 0.5, 0.0, 0.1838], ["N", 0.6667, 0.3333, 0.1838], ["N", 0.8333, 0.6667, 0.1838], ["N", 0.8333, 0.1667, 0.1838], ["Ga", 0.0, 0.5, 0.2265], ["Ga", 0.1667, 0.8333, 0.2265], ["Ga", 0.0, 0.0, 0.2265], ["Ga", 0.1667, 0.3333, 0.2265], ["Ga", 0.3333, 0.6667, 0.2265], ["Ga", 0.3333, 0.1667, 0.2265], ["Ga", 0.5, 0.5, 0.2265], ["Ga", 0.6667, 0.8333, 0.2265], ["Ga", 0.5, 0.0, 0.2265], ["Ga", 0.6667, 0.3333, 0.2265], ["Ga", 0.8333, 0.6667, 0.2265], ["Ga", 0.8333, 0.1667, 0.2265], ["N", 0.1667, 0.6667, 0.2405], ["N", 0.3333, 1.0, 0.2405], ["N", 0.1667, 0.1667, 0.2405], ["N", 0.3333, 0.5, 0.2405], ["N", 0.5, 0.8333, 0.2405], ["N", 0.5, 0.3333, 0.2405], ["N", 0.6667, 0.6667, 0.2405], ["N", 0.8333, 1.0, 0.2405], ["N", 0.6667, 0.1667, 0.2405], ["N", 0.8333, 0.5, 0.2405], ["N", 0.0, 0.8333, 0.2405], ["N", 1.0, 0.3333, 0.2405], ["H", 0.3333, 1.0, 0.2627], ["H", 0.1667, 0.1667, 0.2627], ["H", 0.3333, 0.5, 0.2627], ["H", 0.5, 0.8333, 0.2627], ["H", 0.6667, 0.6667, 0.2627], ["H", 0.6667, 0.1667, 0.2627], ["H", 0.8333, 0.5, 0.2627], ["H", 0.0, 0.8333, 0.2627], ["H", 1.0, 0.3333, 0.2627], ["O", 0.0193, 0.0317, 0.6501], ["O", 0.9065, 0.2657, 0.8493], ["O", 0.452, 0.8829, 0.7582], ["O", 0.9501, 0.4969, 0.6541], ["O", 0.7628, 0.7635, 0.8544], ["O", 0.9988, 0.6638, 0.9156], ["Ta", 0.4843, 0.1923, 0.6744], ["Ho", 0.8182, 0.4485, 0.9298], ["O", 0.5411, 0.3501, 0.6973], ["Ho", 0.3681, 0.5325, 0.6745], ["O", 0.2941, 0.7188, 0.8154], ["O", 0.0102, 0.9749, 0.9591], ["Ho", 0.9065, 0.0605, 0.9299], ["O", 0.6974, 0.4446, 0.7541], ["O", 0.8425, 0.6736, 0.9597], ["O", 0.3206, 0.9093, 0.8504], ["O", 0.466, 0.4682, 0.7792], ["Ho", 0.3641, 0.3632, 0.9367], ["O", 0.2254, 0.6548, 0.8936], ["Ta", 0.1925, 0.0876, 0.8027], ["O", 0.9315, 0.4545, 0.7403], ["O", 0.8576, 0.8374, 0.7577], ["O", 0.016, 0.5577, 0.8193], ["Ho", 0.9803, 0.888, 0.8694], ["O", 0.2013, 0.4191, 0.8485], ["Ho", 0.5588, 0.3388, 0.8657], ["O", 0.3385, 0.6708, 0.9568], ["O", 0.6807, 0.8309, 0.9562], ["O", 0.8001, 0.1138, 0.6539], ["O", 0.0615, 0.1225, 0.8799], ["Ho", 0.3227, 0.5198, 0.8046], ["O", 0.541, 0.538, 0.9607], ["O", 0.724, 0.2065, 0.7086], ["O", 0.2352, 0.7821, 0.7209], ["O", 0.9338, 0.3692, 0.9022], ["O", 0.5116, 0.8147, 0.8679], ["O", 0.0409, 0.0868, 0.7813], ["O", 0.9198, 0.6602, 0.7025], ["O", 0.3462, 0.185, 0.9596], ["Ta", 0.0258, 0.8188, 0.9377], ["Ta", 0.7616, 0.2011, 0.8781], ["Ho", 0.3409, 0.9982, 0.7466], ["O", 0.2235, 0.5392, 0.7074], ["O", 0.9855, 0.4906, 0.9619], ["O", 0.113, 0.9657, 0.7272], ["Ta", 0.1623, 0.7756, 0.8162], ["O", 0.5587, 0.6819, 0.907], ["Ho", 0.4882, 0.1373, 0.936], ["O", 0.2274, 0.391, 0.9049], ["O", 0.8604, 0.8287, 0.9138], ["O", 0.0394, 0.9245, 0.8226], ["O", 0.646, 0.3102, 0.6495], ["O", 0.5913, 0.3559, 0.8153], ["Ho", 0.996, 0.8615, 0.6776], ["Ta", 0.57, 0.6844, 0.8612], ["O", 0.7923, 0.4393, 0.8568], ["Ta", 0.5287, 0.3442, 0.7763], ["Ho", 0.7831, 0.8151, 0.8032], ["O", 0.8015, 0.3212, 0.7935], ["Ho", 0.6208, 0.0011, 0.6866], ["O", 0.3047, 0.587, 0.761], ["O", 0.8664, 0.1674, 0.9603], ["O", 0.5005, 0.7688, 0.7033], ["O", 0.8309, 0.7065, 0.6497], ["O", 0.328, 0.1887, 0.7711], ["O", 0.5072, 0.0297, 0.6522], ["Ho", 0.9988, 0.1801, 0.6761], ["O", 0.7425, 0.0494, 0.8994], ["Ta", 0.2379, 0.8294, 0.8859], ["O", 0.2701, 0.213, 0.8334], ["Ta", 0.8164, 0.4691, 0.8162], ["O", 0.881, 0.9719, 0.7037], ["O", 0.4699, 0.4848, 0.8596], ["O", 0.1643, 0.8332, 0.9621], ["O", 0.0823, 0.2129, 0.723], ["O", 0.0693, 0.7413, 0.8572], ["Ho", 0.1274, 0.645, 0.6797], ["O", 0.5363, 0.5237, 0.6518], ["O", 0.5456, 0.705, 0.8201], ["O", 0.8574, 0.1853, 0.7559], ["O", 0.741, 0.9819, 0.8124], ["O", 0.1917, 0.3565, 0.9606], ["Ta", 0.7578, 0.2787, 0.7462], ["O", 0.5595, 0.1838, 0.7602], ["Ho", 0.0999, 0.3986, 0.7455], ["Ta", 0.2293, 0.2911, 0.8719], ["O", 0.1436, 0.9274, 0.9037], ["O", 0.2808, 0.9749, 0.7995], ["O", 0.4424, 0.0558, 0.704], ["O", 0.6688, 0.5191, 0.9104], ["O", 0.1189, 0.3593, 0.7905], ["Ho", 0.0527, 0.4901, 0.8631], ["O", 0.615, 0.1285, 0.851], ["O", 0.3976, 0.9424, 0.9084], ["O", 0.0947, 0.7492, 0.7781], ["O", 0.6493, 0.261, 0.9016], ["O", 0.1808, 0.3509, 0.6538], ["Ho", 0.9107, 0.6546, 0.75], ["O", 0.3325, 0.1666, 0.6525], ["O", 0.1452, 0.8228, 0.6539], ["O", 0.3075, 0.6614, 0.6517], ["O", 0.8157, 0.6239, 0.8003], ["Ho", 0.5021, 0.8346, 0.9285], ["Ta", 0.6862, 0.668, 0.9334], ["Ho", 0.5203, 0.9185, 0.8265], ["O", 0.6536, 0.3187, 0.9606], ["Ho", 0.7423, 0.5108, 0.6733], ["O", 0.3677, 0.2563, 0.8936], ["Ta", 0.9877, 0.0193, 0.7385], ["Ho", 0.9102, 0.1971, 0.8035], ["O", 0.5221, 0.9938, 0.9607], ["Ta", 0.365, 0.7298, 0.733], ["Ho", 0.1476, 0.5033, 0.9348]]}, "structure_after_r2scan": {"lattice_angstrom": [[9.567, 5.524, 0.0], [-9.567, 5.524, 0.0], [0.0, 0.0, 45.864]], "sites_fractional": [["Ga", 0.9867, 0.4969, 0.6147], ["Ga", 0.1619, 0.8322, 0.6141], ["Ga", 0.0016, 0.0035, 0.6109], ["Ga", 0.1651, 0.3357, 0.6133], ["Ga", 0.3232, 0.6645, 0.6122], ["Ga", 0.3285, 0.1671, 0.6118], ["Ga", 0.5016, 0.501, 0.6129], ["Ga", 0.6642, 0.8325, 0.6043], ["Ga", 0.4971, 0.0042, 0.6124], ["Ga", 0.6615, 0.3295, 0.6092], ["Ga", 0.8327, 0.6743, 0.6109], ["Ga", 0.8223, 0.1589, 0.6145], ["N", 0.1567, 0.6634, 0.5986], ["N", 0.3285, 0.9985, 0.5986], ["N", 0.1663, 0.1715, 0.5975], ["N", 0.3325, 0.5016, 0.5986], ["N", 0.4951, 0.8338, 0.599], ["N", 0.4953, 0.3326, 0.5974], ["N", 0.6636, 0.6666, 0.5963], ["N", 0.8319, 0.0001, 0.5973], ["N", 0.6649, 0.1642, 0.597], ["N", 0.8263, 0.5019, 0.5978], ["N", 0.0008, 0.8372, 0.5974], ["N", 0.992, 0.33, 0.6005], ["Ga", 0.1642, 0.6661, 0.556], ["Ga", 0.3319, 0.9995, 0.5558], ["Ga", 0.1675, 0.1682, 0.5553], ["Ga", 0.3331, 0.4997, 0.556], ["Ga", 0.4973, 0.8334, 0.5549], ["Ga", 0.4989, 0.3332, 0.5552], ["Ga", 0.6663, 0.6647, 0.5541], ["Ga", 0.8352, 0.0022, 0.5545], ["Ga", 0.6671, 0.1662, 0.555], ["Ga", 0.8333, 0.5005, 0.5554], ["Ga", 0.001, 0.834, 0.5553], ["Ga", 0.9989, 0.3333, 0.5568], ["N", 0.0, 0.5, 0.5412], ["N", 0.1667, 0.8333, 0.5412], ["N", 0.0, 0.0, 0.5412], ["N", 0.1667, 0.3333, 0.5412], ["N", 0.3333, 0.6667, 0.5412], ["N", 0.3333, 0.1667, 0.5412], ["N", 0.5, 0.5, 0.5412], ["N", 0.6667, 0.8333, 0.5412], ["N", 0.5, 0.0, 0.5412], ["N", 0.6667, 0.3333, 0.5412], ["N", 0.8333, 0.6667, 0.5412], ["N", 0.8333, 0.1667, 0.5412], ["Ga", 0.0, 0.5, 0.4985], ["Ga", 0.1667, 0.8333, 0.4985], ["Ga", 0.0, 0.0, 0.4985], ["Ga", 0.1667, 0.3333, 0.4985], ["Ga", 0.3333, 0.6667, 0.4985], ["Ga", 0.3333, 0.1667, 0.4985], ["Ga", 0.5, 0.5, 0.4985], ["Ga", 0.6667, 0.8333, 0.4985], ["Ga", 0.5, 0.0, 0.4985], ["Ga", 0.6667, 0.3333, 0.4985], ["Ga", 0.8333, 0.6667, 0.4985], ["Ga", 0.8333, 0.1667, 0.4985], ["N", 0.1667, 0.6667, 0.4845], ["N", 0.3333, 1.0, 0.4845], ["N", 0.1667, 0.1667, 0.4845], ["N", 0.3333, 0.5, 0.4845], ["N", 0.5, 0.8333, 0.4845], ["N", 0.5, 0.3333, 0.4845], ["N", 0.6667, 0.6667, 0.4845], ["N", 0.8333, 1.0, 0.4845], ["N", 0.6667, 0.1667, 0.4845], ["N", 0.8333, 0.5, 0.4845], ["N", 0.0, 0.8333, 0.4845], ["N", 1.0, 0.3333, 0.4845], ["Ga", 0.1667, 0.6667, 0.4419], ["Ga", 0.3333, 1.0, 0.4419], ["Ga", 0.1667, 0.1667, 0.4419], ["Ga", 0.3333, 0.5, 0.4419], ["Ga", 0.5, 0.8333, 0.4419], ["Ga", 0.5, 0.3333, 0.4419], ["Ga", 0.6667, 0.6667, 0.4419], ["Ga", 0.8333, 1.0, 0.4419], ["Ga", 0.6667, 0.1667, 0.4419], ["Ga", 0.8333, 0.5, 0.4419], ["Ga", 0.0, 0.8333, 0.4419], ["Ga", 1.0, 0.3333, 0.4419], ["N", 0.0, 0.5, 0.4279], ["N", 0.1667, 0.8333, 0.4279], ["N", 0.0, 0.0, 0.4279], ["N", 0.1667, 0.3333, 0.4279], ["N", 0.3333, 0.6667, 0.4279], ["N", 0.3333, 0.1667, 0.4279], ["N", 0.5, 0.5, 0.4279], ["N", 0.6667, 0.8333, 0.4279], ["N", 0.5, 0.0, 0.4279], ["N", 0.6667, 0.3333, 0.4279], ["N", 0.8333, 0.6667, 0.4279], ["N", 0.8333, 0.1667, 0.4279], ["Ga", 0.0, 0.5, 0.3852], ["Ga", 0.1667, 0.8333, 0.3852], ["Ga", 0.0, 0.0, 0.3852], ["Ga", 0.1667, 0.3333, 0.3852], ["Ga", 0.3333, 0.6667, 0.3852], ["Ga", 0.3333, 0.1667, 0.3852], ["Ga", 0.5, 0.5, 0.3852], ["Ga", 0.6667, 0.8333, 0.3852], ["Ga", 0.5, 0.0, 0.3852], ["Ga", 0.6667, 0.3333, 0.3852], ["Ga", 0.8333, 0.6667, 0.3852], ["Ga", 0.8333, 0.1667, 0.3852], ["N", 0.1667, 0.6667, 0.3713], ["N", 0.3333, 1.0, 0.3713], ["N", 0.1667, 0.1667, 0.3713], ["N", 0.3333, 0.5, 0.3713], ["N", 0.5, 0.8333, 0.3713], ["N", 0.5, 0.3333, 0.3713], ["N", 0.6667, 0.6667, 0.3713], ["N", 0.8333, 1.0, 0.3713], ["N", 0.6667, 0.1667, 0.3713], ["N", 0.8333, 0.5, 0.3713], ["N", 0.0, 0.8333, 0.3713], ["N", 1.0, 0.3333, 0.3713], ["H", 0.3333, 1.0, 0.3491], ["H", 0.1667, 0.1667, 0.3491], ["H", 0.3333, 0.5, 0.3491], ["H", 0.5, 0.8333, 0.3491], ["H", 0.6667, 0.6667, 0.3491], ["H", 0.6667, 0.1667, 0.3491], ["H", 0.8333, 0.5, 0.3491], ["H", 0.0, 0.8333, 0.3491], ["H", 1.0, 0.3333, 0.3491], ["Ga", 0.9994, 0.4982, 0.0005], ["Ga", 0.1744, 0.8352, 0.0022], ["Ga", 0.0051, 0.999, 0.9998], ["Ga", 0.1698, 0.3358, 0.9999], ["Ga", 0.3383, 0.6677, 0.9972], ["Ga", 0.3366, 0.1704, 0.0001], ["Ga", 0.5091, 0.506, 0.0025], ["Ga", 0.6734, 0.8372, 0.9978], ["Ga", 0.5082, 0.9995, 0.9992], ["Ga", 0.6661, 0.3293, 0.9991], ["Ga", 0.839, 0.6669, 0.002], ["Ga", 0.8399, 0.1696, 0.999], ["N", 0.1716, 0.6657, 0.0134], ["N", 0.3416, 0.0045, 0.0135], ["N", 0.1686, 0.1675, 0.0135], ["N", 0.3393, 0.5037, 0.0136], ["N", 0.5046, 0.8311, 0.0127], ["N", 0.5036, 0.336, 0.0144], ["N", 0.6754, 0.6738, 0.0142], ["N", 0.838, 0.9996, 0.0133], ["N", 0.6717, 0.1665, 0.0138], ["N", 0.8323, 0.4977, 0.0141], ["N", 0.0053, 0.8334, 0.0148], ["N", 0.0048, 0.3353, 0.0145], ["Ga", 0.1677, 0.6659, 0.0562], ["Ga", 0.3354, 0.0014, 0.0564], ["Ga", 0.1667, 0.167, 0.0563], ["Ga", 0.3336, 0.501, 0.0562], ["Ga", 0.5005, 0.8326, 0.0557], ["Ga", 0.5008, 0.3335, 0.0567], ["Ga", 0.6681, 0.6687, 0.0568], ["Ga", 0.8335, 0.9998, 0.0559], ["Ga", 0.6676, 0.1667, 0.0561], ["Ga", 0.8328, 0.499, 0.0566], ["Ga", 0.0005, 0.8338, 0.057], ["Ga", 0.0003, 0.3331, 0.0565], ["N", 0.0, 0.5, 0.0706], ["N", 0.1667, 0.8333, 0.0706], ["N", 0.0, 0.0, 0.0706], ["N", 0.1667, 0.3333, 0.0706], ["N", 0.3333, 0.6667, 0.0706], ["N", 0.3333, 0.1667, 0.0706], ["N", 0.5, 0.5, 0.0706], ["N", 0.6667, 0.8333, 0.0706], ["N", 0.5, 0.0, 0.0706], ["N", 0.6667, 0.3333, 0.0706], ["N", 0.8333, 0.6667, 0.0706], ["N", 0.8333, 0.1667, 0.0706], ["Ga", 0.0, 0.5, 0.1133], ["Ga", 0.1667, 0.8333, 0.1133], ["Ga", 0.0, 0.0, 0.1133], ["Ga", 0.1667, 0.3333, 0.1133], ["Ga", 0.3333, 0.6667, 0.1133], ["Ga", 0.3333, 0.1667, 0.1133], ["Ga", 0.5, 0.5, 0.1133], ["Ga", 0.6667, 0.8333, 0.1133], ["Ga", 0.5, 0.0, 0.1133], ["Ga", 0.6667, 0.3333, 0.1133], ["Ga", 0.8333, 0.6667, 0.1133], ["Ga", 0.8333, 0.1667, 0.1133], ["N", 0.1667, 0.6667, 0.1272], ["N", 0.3333, 1.0, 0.1272], ["N", 0.1667, 0.1667, 0.1272], ["N", 0.3333, 0.5, 0.1272], ["N", 0.5, 0.8333, 0.1272], ["N", 0.5, 0.3333, 0.1272], ["N", 0.6667, 0.6667, 0.1272], ["N", 0.8333, 1.0, 0.1272], ["N", 0.6667, 0.1667, 0.1272], ["N", 0.8333, 0.5, 0.1272], ["N", 0.0, 0.8333, 0.1272], ["N", 1.0, 0.3333, 0.1272], ["Ga", 0.1667, 0.6667, 0.1699], ["Ga", 0.3333, 1.0, 0.1699], ["Ga", 0.1667, 0.1667, 0.1699], ["Ga", 0.3333, 0.5, 0.1699], ["Ga", 0.5, 0.8333, 0.1699], ["Ga", 0.5, 0.3333, 0.1699], ["Ga", 0.6667, 0.6667, 0.1699], ["Ga", 0.8333, 1.0, 0.1699], ["Ga", 0.6667, 0.1667, 0.1699], ["Ga", 0.8333, 0.5, 0.1699], ["Ga", 0.0, 0.8333, 0.1699], ["Ga", 1.0, 0.3333, 0.1699], ["N", 0.0, 0.5, 0.1838], ["N", 0.1667, 0.8333, 0.1838], ["N", 0.0, 0.0, 0.1838], ["N", 0.1667, 0.3333, 0.1838], ["N", 0.3333, 0.6667, 0.1838], ["N", 0.3333, 0.1667, 0.1838], ["N", 0.5, 0.5, 0.1838], ["N", 0.6667, 0.8333, 0.1838], ["N", 0.5, 0.0, 0.1838], ["N", 0.6667, 0.3333, 0.1838], ["N", 0.8333, 0.6667, 0.1838], ["N", 0.8333, 0.1667, 0.1838], ["Ga", 0.0, 0.5, 0.2265], ["Ga", 0.1667, 0.8333, 0.2265], ["Ga", 0.0, 0.0, 0.2265], ["Ga", 0.1667, 0.3333, 0.2265], ["Ga", 0.3333, 0.6667, 0.2265], ["Ga", 0.3333, 0.1667, 0.2265], ["Ga", 0.5, 0.5, 0.2265], ["Ga", 0.6667, 0.8333, 0.2265], ["Ga", 0.5, 0.0, 0.2265], ["Ga", 0.6667, 0.3333, 0.2265], ["Ga", 0.8333, 0.6667, 0.2265], ["Ga", 0.8333, 0.1667, 0.2265], ["N", 0.1667, 0.6667, 0.2405], ["N", 0.3333, 1.0, 0.2405], ["N", 0.1667, 0.1667, 0.2405], ["N", 0.3333, 0.5, 0.2405], ["N", 0.5, 0.8333, 0.2405], ["N", 0.5, 0.3333, 0.2405], ["N", 0.6667, 0.6667, 0.2405], ["N", 0.8333, 1.0, 0.2405], ["N", 0.6667, 0.1667, 0.2405], ["N", 0.8333, 0.5, 0.2405], ["N", 0.0, 0.8333, 0.2405], ["N", 1.0, 0.3333, 0.2405], ["H", 0.3333, 1.0, 0.2627], ["H", 0.1667, 0.1667, 0.2627], ["H", 0.3333, 0.5, 0.2627], ["H", 0.5, 0.8333, 0.2627], ["H", 0.6667, 0.6667, 0.2627], ["H", 0.6667, 0.1667, 0.2627], ["H", 0.8333, 0.5, 0.2627], ["H", 0.0, 0.8333, 0.2627], ["H", 1.0, 0.3333, 0.2627], ["O", 0.0164, 0.0239, 0.6504], ["O", 0.8883, 0.2345, 0.8488], ["O", 0.4317, 0.8709, 0.7592], ["O", 0.9467, 0.4982, 0.6539], ["O", 0.7536, 0.7443, 0.8557], ["O", 0.0124, 0.6675, 0.9145], ["Ta", 0.4868, 0.1895, 0.6743], ["Ho", 0.8137, 0.4361, 0.9289], ["O", 0.5477, 0.3471, 0.6973], ["Ho", 0.3538, 0.5217, 0.6744], ["O", 0.2953, 0.6911, 0.8145], ["O", 0.0059, 0.9716, 0.9592], ["Ho", 0.8857, 0.0416, 0.9315], ["O", 0.6961, 0.434, 0.7548], ["O", 0.8461, 0.6717, 0.9599], ["O", 0.3088, 0.8672, 0.8499], ["O", 0.4586, 0.4506, 0.7784], ["Ho", 0.3654, 0.3687, 0.937], ["O", 0.2036, 0.6297, 0.8906], ["Ta", 0.1737, 0.07, 0.8053], ["O", 0.9249, 0.4413, 0.738], ["O", 0.8687, 0.832, 0.7601], ["O", 0.0124, 0.5378, 0.8301], ["Ho", 0.9679, 0.8886, 0.8703], ["O", 0.2021, 0.3728, 0.8447], ["Ho", 0.5338, 0.2895, 0.8633], ["O", 0.3376, 0.6678, 0.9558], ["O", 0.6823, 0.8339, 0.9556], ["O", 0.7957, 0.104, 0.6537], ["O", 0.0544, 0.1153, 0.884], ["Ho", 0.3169, 0.5036, 0.8027], ["O", 0.5418, 0.5337, 0.9618], ["O", 0.7172, 0.1965, 0.7079], ["O", 0.2239, 0.7755, 0.7213], ["O", 0.9188, 0.3445, 0.9016], ["O", 0.5088, 0.7905, 0.8703], ["O", 0.0544, 0.0994, 0.7781], ["O", 0.9186, 0.655, 0.7033], ["O", 0.3463, 0.1912, 0.96], ["Ta", 0.0256, 0.8199, 0.9378], ["Ta", 0.7468, 0.1822, 0.8787], ["Ho", 0.3359, 0.993, 0.7453], ["O", 0.2126, 0.5348, 0.707], ["O", 0.9831, 0.4873, 0.9609], ["O", 0.1176, 0.966, 0.7259], ["Ta", 0.1514, 0.7331, 0.8172], ["O", 0.5434, 0.656, 0.909], ["Ho", 0.4709, 0.126, 0.9352], ["O", 0.2231, 0.3882, 0.9023], ["O", 0.8541, 0.8212, 0.9142], ["O", 0.9928, 0.9579, 0.8244], ["O", 0.6479, 0.3092, 0.6493], ["O", 0.5894, 0.3413, 0.8151], ["Ho", 0.9903, 0.8542, 0.6782], ["Ta", 0.562, 0.6548, 0.8632], ["O", 0.7624, 0.4047, 0.8583], ["Ta", 0.5245, 0.3291, 0.7768], ["Ho", 0.7728, 0.7989, 0.8055], ["O", 0.8081, 0.3191, 0.794], ["Ho", 0.6157, 0.9934, 0.6863], ["O", 0.3045, 0.5712, 0.7591], ["O", 0.8629, 0.1655, 0.9603], ["O", 0.4913, 0.7678, 0.7039], ["O", 0.8268, 0.7007, 0.6502], ["O", 0.3279, 0.1671, 0.7757], ["O", 0.5081, 0.0284, 0.6521], ["Ho", 0.9928, 0.1693, 0.6762], ["O", 0.7222, 0.0284, 0.9003], ["Ta", 0.2093, 0.8034, 0.8858], ["O", 0.2752, 0.1709, 0.839], ["Ta", 0.8135, 0.4538, 0.8194], ["O", 0.8775, 0.961, 0.704], ["O", 0.4672, 0.4552, 0.8617], ["O", 0.1658, 0.8382, 0.9621], ["O", 0.0739, 0.2058, 0.722], ["O", 0.0609, 0.7683, 0.8539], ["Ho", 0.1229, 0.6435, 0.68], ["O", 0.5259, 0.5208, 0.6522], ["O", 0.536, 0.6789, 0.8223], ["O", 0.8482, 0.1726, 0.7558], ["O", 0.7223, 0.9617, 0.8102], ["O", 0.1933, 0.3604, 0.9601], ["Ta", 0.7532, 0.2684, 0.7456], ["O", 0.5541, 0.1735, 0.7588], ["Ho", 0.0926, 0.3892, 0.745], ["Ta", 0.2305, 0.2659, 0.8741], ["O", 0.1346, 0.9249, 0.9038], ["O", 0.2106, 0.925, 0.8003], ["O", 0.4379, 0.0486, 0.7035], ["O", 0.679, 0.518, 0.9122], ["O", 0.1036, 0.3589, 0.7905], ["Ho", 0.0651, 0.4347, 0.865], ["O", 0.5951, 0.1053, 0.8519], ["O", 0.3721, 0.9183, 0.9078], ["O", 0.0776, 0.682, 0.7798], ["O", 0.635, 0.2414, 0.902], ["O", 0.1714, 0.3431, 0.6538], ["Ho", 0.9046, 0.6351, 0.751], ["O", 0.3371, 0.1692, 0.6525], ["O", 0.1405, 0.8196, 0.654], ["O", 0.3, 0.6543, 0.6518], ["O", 0.8185, 0.6112, 0.8034], ["Ho", 0.499, 0.8306, 0.9266], ["Ta", 0.6853, 0.6609, 0.9342], ["Ho", 0.5104, 0.8865, 0.8297], ["O", 0.6487, 0.3089, 0.9594], ["Ho", 0.746, 0.5069, 0.6739], ["O", 0.3655, 0.2396, 0.8978], ["Ta", 0.9876, 0.011, 0.7387], ["Ho", 0.9013, 0.1764, 0.8027], ["O", 0.5133, 0.9867, 0.9592], ["Ta", 0.3534, 0.7208, 0.7332], ["Ho", 0.1486, 0.504, 0.935]]}, "definitions": "The barrier for holes is the channel's valence edge less the insulator's, and that for electrons is the insulator's conduction edge less the channel's. By our own rule, the glass's valence edge passes over one filled level for every 20 anions, which in oxides usually puts it 0.2 to 0.7 eV under the highest, and with nitrogen can put it further. Its conduction edge passes over up to as many empty levels that are spread over fewer than ten atoms.", "run_times": ["r²SCAN and HSE06 on the channel's crystal in our DFT code (4 atoms): 11 s on 16 vCPUs (Intel Xeon).", "melt, quench and vibrations of the glass with PET-MAD, 6 runs (99 atoms): 1,888 to 2,299 s each on 4 vCPUs (AMD EPYC).", "r²SCAN relaxation of the glass in our DFT code, 6 runs (99 atoms): 182 to 586 s each on 16 vCPUs (Intel Xeon).", "levels of the glass in our DFT code, once with HSE06 and twice with dielectric-dependent PBE0, 6 runs (99 atoms): 315 to 493 s each on 16 vCPUs (Intel Xeon).", "melt and quench of the insulator on the channel with PET-MAD, 10 runs (281 atoms): 806 to 1,570 s each on 16 vCPUs (AMD EPYC, Intel Xeon).", "r²SCAN relaxation of the stack in our DFT code, 10 runs (371 atoms): 533 to 1,137 s each on 16 vCPUs (Intel Xeon)."]}